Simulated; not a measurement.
{"step": "SiCl4* → SiCl3* + Cl*", "covered_by": "P*, 16 in the cell, or 10.2 a nm²", "face": "IrSi(011)", "about": "Part of a network of reactions for the thermal atomic layer deposition of IrSi on itself. The slab was cut from the crystal at rev-vdW-DF2's lattice (a = 5.556, b = 3.295, c = 6.265 Å), and is 7.4 Å thick, with its lowest 50% of atoms held and Si outermost. In rev-vdW-DF2 it had the lowest surface energy, by only 1 to 3%, of 38 endings of 9 low-index faces that aren't polar, each in its smallest cell, at chemical potentials midway between those of the film's equilibria with its two neighbouring solids. In rev-vdW-DF2's tests of this slab with Cl, CO and an adatom, a finer k-mesh than the energies' moved an energy of adsorption by up to 0.03 eV (1.6%), and more held layers by 0.07 eV (4.1%), where the percentages are of those energies' mean size.", "method": "Plane-wave PAW DFT in our DFT code. rev-vdW-DF2 made the structures and vibrations, from starts that learned potentials proposed, and r²SCAN+rVV10, optB88-vdW and RPBE are single points on those structures. optB88-vdW is close kin to rev-vdW-DF2, so their agreement shows little. RPBE has no dispersion, so it binds large fragments too weakly, to the slab and to each other. A star marks what is adsorbed. Energies are electronic, with no zero-point energy unless they say so. PET-MAD ran with D3 dispersion. The slab is Ir48Si48, with its lowest 48 atoms held, in a cell of 1.57 nm² by 27.5 Å, with a dipole correction. Its k-mesh is 2×2 shifted for structures and 2×2 shifted for energies, which are extrapolated from a Gaussian smearing of 0.2 eV. Each energy had a search for lower electronic states. rev-vdW-DF2's also tested for a magnet, and the other methods have spin only where it found one. In a bond or a structure the slab's atoms are marked (s) and the layer's (l), and z is from the slab's highest atom under the layer alone. Atoms count as bonded within 1.22 times the sum of their covalent radii plus 0.1 Å, and hollows of different stacking aren't told apart. Wavenumbers are with the slab held still, so by the reduced mass the stretch of a bond to one of its atoms is too low, by up to about half where that atom is much the lighter. The layer is held still too, so the stretch of a heavy atom's bond to one of its light atoms can be several times too low. The layer serves as the surface. Its atoms stay near their places in the lowest arrangement found in which all touch the slab, and none of the slab's moves by over about 1.8 Å. Each energy is taken against that layer alone. Whatever the equation names is added to the whole layer. Whether such a layer would form, or last at a process's temperature, isn't tested here. Each reactant and product is at its lowest found, in a cell of its own with the whole layer. But SiCl4* was sought by landing the free molecule, so a lower form may lie behind a barrier. A path may pass through such a form, and the values still count from the given one.", "the_layer_alone_in_rev-vdW-DF2": {"copies_by_their_bonds": {"P to 2 Ir": 8, "P to 1 Si": 8}, "contacts_of_bonding_length_between_copies": {"P–P": 16}}, "search": "The learned potential PET-MAD began 18 scans and 40 guesses with the bonds half made, and refined the lowest. DFT tried 2 of its lowest paths, and a lower one may exist. Moves between sites are taken to be faster than the step.", "known_errors": ["Against 15 barriers of small molecules on Ru, Rh, Ir and NiAl, derived from measurements (three are those of functionals that match molecular beams, one of them RPBE), the mean absolute error was 0.41 eV (46% of the mean size) in rev-vdW-DF2, 0.50 (55%) in r²SCAN+rVV10, 0.35 (39%) in optB88-vdW and 0.16 (18%) in RPBE. On average rev-vdW-DF2 put the 7 from the gas 0.56 eV (77%) too low, the 5 splittings on the surface 0.29 eV (31%) too low and the 3 recombinations 0.28 eV (22%) too high. In rev-vdW-DF2, 29 differences between them of over 0.2 eV (0.87 on average) were 58% off, and 86% had the right sign. So rev-vdW-DF2 missed our pass mark (0.2 eV and 25%, with differences under 50% off and 85% right in sign). RPBE met it. Trends between faces are barely tested. No measured case had a halogen, a precursor or a large ligand, or was on Mo or a silicide.", "That check is of clean faces. Among spectators only two values were checked, water's binding among O on Ru and CO's barrier to burning among O on Rh (with 0.44 of a layer, against the measured 0.5), and the mean absolute error was 0.18 eV (20% of the mean size) in rev-vdW-DF2, 0.33 (37%) in r²SCAN+rVV10, 0.18 (21%) in optB88-vdW and 0.27 (30%) in RPBE. These are too few for a pass.", "A lower arrangement may exist. A fragment that is no step's reactant has seldom had such a start.", "Of 161 random states and tops on covered faces, a search twice as long from another seed found one lower by over 0.1 eV for 29 (18%), by 1.12 eV at most, and only a higher one for 25. It found one for 1 of the 2 that had none.", "In 14 random cases with no spin in the narrower cells, VASP's r²SCAN+rVV10 gave the saddles' heights over their two ends within 0.008 eV of this program's on average (1.0% of their mean size), and 0.04 eV at worst."], "outcome": "The top is a saddle that was converged on DFT's forces, with a negative curvature along its mode. DFT relaxations from its two sides gave the structures before and after it. Those could stop at 0.05 eV/Å, so either may be a shelf and no true minimum. It's the highest point of a path of several stages, not all of which DFT followed.", "top_above_the_reactants_eV": {"covered": {"rev-vdW-DF2": 0.66, "r²SCAN+rVV10": 0.74, "optB88-vdW": 0.68, "RPBE": 1.12, "range": "0.46 eV, 58% of their mean size (0.08 eV without RPBE)"}, "clean": {"rev-vdW-DF2": 0.79, "r²SCAN+rVV10": 0.81, "optB88-vdW": 0.88, "RPBE": 1.1}}, "top_above_the_free_molecule_eV": {"covered": {"rev-vdW-DF2": 0.31, "r²SCAN+rVV10": 0.36, "optB88-vdW": 0.22, "RPBE": 1.37, "range": "1.15 eV, 204% of their mean size (0.14 eV without RPBE)", "signs": "agree"}, "clean": {"rev-vdW-DF2": 0.35, "r²SCAN+rVV10": 0.29, "optB88-vdW": 0.33, "RPBE": 1.38}}, "top_above_the_products_eV": {"covered": {"rev-vdW-DF2": 0.51, "r²SCAN+rVV10": 0.5, "optB88-vdW": 0.53, "RPBE": 0.5, "range": "0.03 eV, 6% of their mean size (0.03 eV without RPBE)"}, "clean": {"rev-vdW-DF2": 2.49, "r²SCAN+rVV10": 2.72, "optB88-vdW": 2.45, "RPBE": 2.41}}, "reaction_energy_eV": {"covered": {"rev-vdW-DF2": 0.14, "r²SCAN+rVV10": 0.24, "optB88-vdW": 0.15, "RPBE": 0.62, "range": "0.48 eV, 167% of their mean size (0.10 eV without RPBE)", "signs": "agree"}, "clean": {"rev-vdW-DF2": -1.71, "r²SCAN+rVV10": -1.91, "optB88-vdW": -1.57, "RPBE": -1.31}}, "rise_of_the_top_from_the_clean_face_eV": {"rev-vdW-DF2": -0.04, "r²SCAN+rVV10": 0.07, "optB88-vdW": -0.12, "RPBE": -0.01, "range": "0.19 eV, of values near zero (0.19 eV without RPBE)", "signs": "differ"}, "rates": {"about": "By transition-state theory, at kT/h over the highest in free energy of the top and the two sides, with no tunnelling, diffusion or count of equivalent paths. Where two fragments meet, a constant is per site, and is to be multiplied by both coverages. The adsorbate's atoms vibrate harmonically on a rigid slab, with imaginary modes and those under 50 cm⁻¹ raised to that, which understates the entropy of what is loosely bound. They leave out the layer's own vibrations and the entropy of its arrangements.", "°C": [200, 300, 400], "forward": {"rev-vdW-DF2_zero_point_change_to_the_top_eV": -0.02, "rev-vdW-DF2_prefactor_over_the_top_at_300_°C_per_s": "1.3e+12", "log10_rate_constant_per_s": {"rev-vdW-DF2": [5.3, 6.5, 7.4], "r²SCAN+rVV10": [4.5, 5.8, 6.8], "optB88-vdW": [5.1, 6.3, 7.2], "RPBE": [0.5, 2.5, 4.0], "range": [4.8, 4.0, 3.4], "range_without_RPBE": [0.8, 0.7, 0.6]}}, "backward": {"rev-vdW-DF2_zero_point_change_to_the_top_eV": -0.01, "rev-vdW-DF2_prefactor_over_the_top_at_300_°C_per_s": "2.4e+12", "log10_rate_constant_per_s": {"rev-vdW-DF2": [7.0, 8.0, 8.6], "r²SCAN+rVV10": [7.1, 8.0, 8.7], "optB88-vdW": [6.8, 7.8, 8.5], "RPBE": [7.2, 8.1, 8.7], "range": [0.4, 0.3, 0.2], "range_without_RPBE": [0.3, 0.2, 0.2]}}, "from_the_gas": {"about": "Of an ideal gas that is trapped at every collision, and then either leaves or takes this step, on 15 sites a nm².", "collisions_per_site_and_s_at_10_Pa": [6200.0, 5600.0, 5200.0], "log10_chance_per_collision": {"rev-vdW-DF2": [-7.2, -6.5, -5.9], "r²SCAN+rVV10": [-7.8, -6.9, -6.3], "optB88-vdW": [-6.3, -5.7, -5.2], "RPBE": [-18.6, -15.9, -13.9], "range": [12.3, 10.2, 8.7], "range_without_RPBE": [1.5, 1.2, 1.1]}}}, "in_rev-vdW-DF2": {"apart": {"SiCl4*": "no bond to the slab", "Cl*": "Cl to 1 P", "SiCl3*": "Si to 1 P"}, "along_the_path": {"before": {"eV_against_the_top_on_the_structures_mesh": -0.05, "parting_Si2–Cl4_Å": 2.27, "bonded": "Si to 1 P"}, "top": {"eV_against_the_top_on_the_structures_mesh": 0.0, "parting_Si2–Cl4_Å": 2.6, "bonded": "Si to 1 P; Cl to 1 P"}, "after": {"eV_against_the_top_on_the_structures_mesh": -0.1, "parting_Si2–Cl4_Å": 3.09, "bonded": "Si to 1 P; Cl to 1 P"}}, "at_the_top": {"bonds_to_the_slab_Å": {"Si2–P(l)": [2.26], "Cl4–P(l)": [2.66]}, "own_bonds_Å": {"Cl1–Si2": 2.05, "Si2–Cl3": 2.05, "Si2–Cl4": 2.6, "Si2–Cl5": 2.13}, "bader_charge_e": -0.13, "bader_charges_e": {"Cl1": -0.71, "Si2": 2.61, "Cl3": -0.71, "Cl4": -0.59, "Cl5": -0.73}, "work_function_eV": {"the_layer_alone": 4.91, "with_it": 5.32}, "wavenumbers_cm-1": "70i 15 27 29 65 99 107 159 179 188 200 290 396 518 588", "structure_Å": "Cl1 0.00 0.00 5.06; Si2 1.17 1.33 4.03; Cl3 1.92 2.92 5.08; Cl4 -0.96 2.74 3.53; Cl5 2.94 0.18 3.74; P(l) 0.74 1.61 1.83"}}, "notes": ["SiCl4* is taken as it lands from the gas, with no full bond from its Si to the slab. A form with one may be much lower, and may be the one in which it lands on another face.", "The two faces' tops are bound in unlike ways, so their difference includes a change of path.", "In RPBE the reactant lies above the free molecule at this structure, so barriers and rates from that state mean little there."], "doubts": ["Some of these results are doubtful; see the notes after them."], "notes_on_the_results": {"doubts": ["Cl* moves an atom of the slab or the layer by 1.31 Å, so it doesn't simply lie on the face as that was cut.", "In rev-vdW-DF2 2 of 3 starts of Cl* didn't stay as they were. The lowest of those moved an atom of the surface by 1.6 Å, 0.61 eV below the given state, which may be short-lived.", "SiCl3* moves an atom of the slab or the layer by 1.2 Å, so it doesn't simply lie on the face as that was cut.", "In rev-vdW-DF2 1 of 5 starts of SiCl3* didn't stay as they were. The lowest of those became SiCl2* + Cl*, 0.13 eV below the given state, which may be short-lived.", "In rev-vdW-DF2 1 of 5 starts of SiCl3* on the clean face didn't stay as they were. The lowest of those became SiCl2* + Cl*, 0.47 eV below the given state, which may be short-lived."]}, "run_times": ["a search for a fragment's layers with the learned potential PET-MAD (124 atoms): 3,946 s on 16 vCPUs (AMD EPYC).", "anneals by molecular dynamics, and relaxations with a learned potential, and not DFT (112 atoms): 99 s on one shared H100.", "relaxations with a learned potential, and not DFT (112 atoms): 1 s on one shared H100.", "rev-vdW-DF2 relaxation of a slab in our DFT code, 5 runs (112 atoms): 118 to 229 s each on 16 vCPUs (AMD EPYC, Intel Xeon).", "rev-vdW-DF2 single point on a slab in our DFT code, with a search for lower electronic states, 4 runs (112 to 117 atoms): 51 to 1,640 s each on 16 vCPUs (AMD EPYC, Intel Xeon).", "a search for a fragment's poses with the learned potential PET-MAD (117 atoms): 567 s on 16 vCPUs (Intel Xeon).", "a search for a step's saddles with the learned potential PET-MAD (117 atoms): 2,620 s on 16 vCPUs (AMD EPYC).", "rev-vdW-DF2 search for a saddle and its ends in our DFT code, with the learned potential PET-MAD choosing the steps (117 atoms): 780 s on 16 vCPUs (AMD EPYC).", "r²SCAN+rVV10 single point on a slab in our DFT code, with a search for lower electronic states, 2 runs (112 to 117 atoms): 167 to 180 s each on 16 vCPUs (AMD EPYC).", "optB88-vdW single point on a slab in our DFT code, with a search for lower electronic states, 2 runs (112 to 117 atoms): 97 to 118 s each on 16 vCPUs (Intel Xeon).", "RPBE single point on a slab in our DFT code, with a search for lower electronic states, 2 runs (112 to 117 atoms): 31 to 42 s each on 16 vCPUs (AMD EPYC).", "rev-vdW-DF2 force constants of an adsorbate by finite differences in our DFT code (117 atoms): 1,162 s on 16 vCPUs (AMD EPYC)."]}